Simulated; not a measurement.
{"formula": "SrLa6Te8", "space_group": "Fm-3m", "property": "optical response and colour of a metal", "method": {"name": "r²SCAN+rVV10", "program": "dft", "known_error": "In our tests on 21 metals, its reflectance near 633 nm missed the measured one by 4 percentage points in the median, but by 19 to 28 in copper, TiN and AuAl₂, and in an earlier test by 38 in VN."}, "notes": ["The spectrum is that of independent particles, without local fields or spin–orbit coupling. The free electrons' damping isn't calculated, but taken as 0.1 eV. The transitions between bands are smeared by 0.1 eV, and their lifetimes, which would smooth peaks and dips, are left out.", "A reflectance is a flat surface's at normal incidence, and the colour is that of its mirror reflection in daylight. They and ε are means over polarisations. The film is free-standing and has that mean ε, and the sunlight is AM1.5G. The sphere is far smaller than the wavelength, and a value for a range is a mean over photon energy.", "r²SCAN+rVV10 misplaces the f levels of La, so the transitions from or to them are unreliable.", "The lowest plasmon is taken as the first energy at which ε₁ rises through zero with an ε₂ under 2, or under 5 if that zero is sharp. The strongest peak of energy loss can lie far higher. Over 8 eV ε₁ often grazes zero, so the plasmon can be many eV wide, and another zero could have counted. Its energy hasn't been tested against measurement."], "structure": {"cell": {"a": 12.909}, "sites": [["Sr", "4a", 0, 0, 0], ["La", "24d", 0, 0.25, 0.25], ["Te", "8c", 0.25, 0.25, 0.25], ["Te", "24e", 0.256, 0, 0]], "relaxed_in": "r²SCAN+rVV10", "starting_structure": "a calculated one from the Alexandria database"}, "values": {"unscreened_plasma_energy_of_free_electrons_eV": 3.48, "lowest_plasmon_eV": 13.04, "interband_onset_eV": null, "reflectance_percent": {"450 nm": 27, "550 nm": 16, "633 nm": 15, "650 nm": 16}, "permittivity_at_633_nm": {"ε1": 3.6, "ε2": 2.6}, "interband_ε2": {"0.5 eV": 1.1, "0.75 eV": 1.6, "1 eV": 4.5, "1.25 eV": 1.9, "1.5 eV": 1.9, "2 eV": 2.2, "3 eV": 4.6, "5 eV": 9.3}, "colour_CIELAB": {"L*": 48, "a*": 2, "b*": -17, "C*": 17}, "sunlight_absorbed_by_an_opaque_piece_percent": 68, "daylight_through_a_10_nm_film_percent": 80, "absorption_of_a_small_sphere_in_water_um2_per_um3": {"400 to 700 nm": 7.1, "700 to 1350 nm": 18}, "mean_interband_ε2_from_800_to_2500_nm": 2.3}, "ground_state": {"method": "r²SCAN+rVV10", "program": "dft", "energy_above_hull_meV_per_atom": 16, "magnetic_order": "none"}, "notes_on_the_results": {"notes": ["The mean ε₁ first rises through zero at 1.34 eV, but with an ε₂ of 2.4 that is too damped to count as a plasmon. With such a loss a zero counts only if its width is under a fifth of its energy, and this one's width is 0.36 eV. The lowest zero that is sharp, or has little loss, is the plasmon at 13.04 eV.", "Up to 8 eV, the mean ε₂ of the transitions between bands has local peaks of 4.7 at 1.0 eV, 2.7 at 1.9 eV and 9.6 at 4.9 eV. It is already over 1 at 0.3 eV, the lowest energy that is looked at, so no onset is given. A clear window, in which it stays under 1 just above the plasmon, is looked for only where the plasmon lies under 5 eV.", "Between 0.5 and 5 eV, a small sphere of it in water absorbs with its most prominent peak at 1.18 eV, where its cross-section for each volume is 41 μm² per μm³ and ε is −2.8 + 2.9i. The sphere's plasmon needs ε₁ near −3.5 and a small ε₂."]}, "run_times": {"this_property": ["r²SCAN+rVV10 single point with independent-particle optics (15 atoms, 5×5×5 k-mesh, 322 bands, k·p interpolation between the k-points): 2.4 min on 4 vCPUs (AMD EPYC)."]}}